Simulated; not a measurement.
{"formula": "ZnPdScO4", "space_group": "C2/c", "property": "refractive index and optical absorption", "method": {"name": "r²SCAN by independent particles, moved to HSE06's gap, without excitons, local fields, phonons or spin–orbit coupling", "program": "dft", "known_error": "We have no test on magnets, and in our tests on 54 other crystals with direct gaps over 1.2 eV, it missed the refractive index measured below the gap by 3% on average."}, "notes": ["The onsets share the error of HSE06's gap. In our one test on a magnet of a 4d or 5d metal HSE06's gap was about 2 eV wider than the measured one, and in 44 magnetic insulators of 3d metals it missed by 0.7 eV on average.", "The remaining notes are on the crystal's structure and ground state.", "r²SCAN can choose the wrong magnetic order, or give one to a crystal that really has none."], "caution": "Some of these results are doubtful; see the notes after them.", "values": {"refractive_index_at_long_wavelengths": 2.39, "electronic_permittivity": 5.71, "refractive_index_at_589_nm": 2.79, "refractive_index_at_589_nm_by_polarisation": {"along b": 2.57, "along a": 2.7, "perpendicular to the ab plane": 3.09}, "birefringence_at_long_wavelengths": 0.112, "birefringence_at_589_nm": 0.52, "abbe_number": null, "onset_of_direct_absorption_at_1_per_μm_eV": 2.17, "onset_above_band_gap_eV": 0.54, "onset_of_direct_absorption_at_10_per_μm_eV": 2.33, "direct_absorption_at_589_nm_per_μm": 0, "efficiency_of_an_ideal_solar_cell_0.5_μm_thick_by_direct_absorption_percent": 13.4}, "structure": {"cell": {"a": 8.584, "b": 8.464, "c": 6.197, "beta": 133.33}, "sites": [["Zn", "4e", 0, 0.3649, 0.25], ["Pd", "4a", 0, 0, 0], ["Sc", "4c", 0.25, 0.25, 0], ["O", "8f", 0.0088, 0.2414, 0.5293], ["O", "8f", 0.2434, 0.0029, 0.0103]], "relaxed_in": "r²SCAN", "starting_structure": "a calculated one from the Alexandria database"}, "ground_state": {"method": "r²SCAN", "program": "dft", "energy_above_hull_meV_per_atom": 84, "magnetic_order": "antiferromagnetic"}, "notes_on_the_results": {"notes": ["Every transition is moved up by 1.27 eV, which makes the least direct gap 2.16 eV, as in HSE06. The band gap in HSE06 is 1.63 eV, and without phonons nothing is absorbed between the two.", "The transition across r²SCAN's least direct gap is forbidden or nearly so: its Kane energy 2|p|²/m is under 0.01 eV. The first transition at that point whose mean Kane energy is 1 eV or more lies 1.76 eV higher.", "Some polarisation reaches 1 per μm at 2.16 eV, and at 2.24 eV all of them do, a spread of 0.08 eV. The first polarisation lies nearly perpendicular to the ab plane and the last along b, 90° apart.", "Up to 9 eV, the mean ε₂, smoothed by 0.1 eV, has peaks of 3.9 at 2.6 eV, 3.7 at 3.9 eV and 6.3 at 5.8 eV.", "The mean index rises by 0.2416 from 656 to 486 nm, for an Abbe number of 7.5, which doesn't count, since the crystal absorbs at or near those wavelengths.", "Sunlight (AM1.5G) offers 24.5 mA/cm² above the band gap of 1.63 eV, of which a film 500 nm thick on a mirror, with no reflection at its front, absorbs 11.1 by direct transitions. With only the radiative loss of a perfect absorber with that gap, a film's efficiency would be 13.4%. With so indirect a gap a real film also absorbs with a phonon's help, as silicon does, and could be far more efficient. That is as uncertain as the absorption near the edge.", "The shift exceeds the gap that it corrects, so the strength of the absorption near the edge is uncertain. Where that absorption is strong, the index is uncertain too, even at long wavelengths. In a magnet one shift for all transitions is crude, and those within an ion's own shell, which colour many such crystals, are missing.", "HSE06 can hold up moments and open a false gap in a compound of a 4d or 5d metal that is really a metal, as many ruthenates and molybdates are.", "The remaining notes are on the crystal's structure and ground state.", "The crystal's relaxation began in space group Imma with 14 atoms in the primitive cell, and didn't keep that symmetry.", "Without a U, the gap in r²SCAN of a compound with moments on an open d shell can be several times too narrow."]}, "run_times": {"this_property": ["HSE06 single point with band energies (28 atoms, 30 k-points, bands at 6 k-points, spin-polarised): 1.8 min on 16 vCPUs (AMD EPYC).", "r²SCAN single point with independent-particle optics (28 atoms, 256 k-points, 245 bands, k·p interpolation between the k-points, spin-polarised): 4.8 min on 16 vCPUs (AMD EPYC).", "r²SCAN single point with independent-particle optics (28 atoms, 256 k-points, 1 k-point for the optics, 75 empty bands, spin-polarised): 99 s on 16 vCPUs (AMD EPYC).", "Together these used 2.2 vCPU-hours."]}}